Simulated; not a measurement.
{"title": "Diffusion of Fe through Ru₂Al₃, by Ru vacancies", "series": ["Fe in intermetallic compounds, on a host atom's site", "Guests in Ru₂Al₃, on the Ru site"], "method": "Plane-wave PAW DFT in our DFT code, in a neutral periodic cell of the ideal crystal, of fixed size, at 0 K, with no zero-point energy or spin–orbit coupling. The learned potential PET-MAD-S 1.6 proposed starting structures, and gives none of the values. r²SCAN relaxed them with quicker settings: a 2×2×2 k-mesh, a smearing of 0.2 eV, coarser grids, larger cores for a host's late metals, and plane waves that fade out around 390 eV. r²SCAN's energies are single points at those structures, on a 5×5×5 mesh (interpolated from a coarser one) with that cutoff at 510 eV and a search for lower electronic and magnetic states, and are extrapolated from a smearing of 0.1 eV to none. PBEsol, RPBE and optB86b-vdW gave single points on the coarse mesh, with spin only where r²SCAN has moments and with those structures stretched to each one's own lattice, and take r²SCAN's correction for the mesh.", "search": "The potential found 17 forms and tried 65 paths between them. r²SCAN then made 15 relaxations, screened the saddles that could matter by single points, and made 6 climbing-image elastic bands, from bent starts. No saddle's vibrations were calculated. The search allows one vacancy, within 5.5 Å of the guest, and at most one host atom on a wrong site, so it leaves out clusters of vacancies. This is diffusion through the perfect lattice, while in a real film grain boundaries are often much faster.", "definitions": "The migration barrier is the highest saddle of the lowest path found on which the guest can travel without end, over the defect's lowest form. The pair has to travel as a whole, so the vacancy must also get round the guest, or leave it and come back. A binding energy is positive where the two attract. The activation energies are the highest saddle over the lone guest on its site, with and without the cost of making the vacancy, and hold at low temperature while few guests are paired. But where a vacancy costs less than the binding energy, most guests on these sites are paired in equilibrium, so the one with equilibrium vacancies counts from the pair, and equals the migration barrier. Clusters aren't allowed for. A guest that prefers another sort of site has to pay that difference too. A removed host atom goes to a reservoir at either of two limits. Each is where the host meets that pure element (hexagonal close-packed Ru; face-centred cubic Al) or, if that comes first, where the other element's vacancies cost nothing. Each method has its own limits, which are named as in r²SCAN. These are outer bounds, which ignore antisites, the host's other compounds and any that the guest would form. A relaxation volume is by how much the defect would swell the crystal at a fixed shape (which the bulk modulus also assumes), and directions are on the conventional cell's three axes.", "known_errors": "Against measurements, the main method's activation energies with equilibrium vacancies, taken at a pure element's chemical potential or midway between the two and not at these records' narrower limits, were 51% off on average (2.25 eV, and at worst 101% too high, for Mo in MoSi₂) for 10 cases in TiC, ZrC, NbC, NiAl, MoSi₂, TiSi₂, CoSi₂ and TiN, and 9 were too high. That misses our mark for the values. The other functionals erred alike. The cell's size and the search's limits explain a part. The rest, which wasn't tested, is probably that real samples are off stoichiometry, and diffuse by clusters of defects or along boundaries. So diffusion in a real film may be many decades faster. The barrier wasn't checked apart from the other terms. In tests, a final mesh 1.6 times as dense moved 9 barriers by 0.01 eV on average (0.4% of their size, and 0.03 eV at most), and 21 vacancies' formation energies by 0.03 eV on average (1.4% of their size, and 0.13 eV at most). Cells of twice the size moved 14 barriers by 0.09 eV on average (3.0% of their size, and 0.39 eV at most), and 12 vacancies' formation energies by 0.07 eV on average (2.3% of their size, and 0.29 eV at most). VASP in our DFT code's place moved 7 barriers by 0.01 eV on average (0.3% of their size, and 0.02 eV at most), and 4 vacancies' formation energies by 0.01 eV on average (0.3% of their size, and 0.02 eV at most). The search can miss a lower path or form. Of 53 routes that a test searched again, twice as hard and with other potentials, 4 ended with a saddle or a resting form over 0.1 eV lower, and 2 with one that much higher, by up to 23% of the barrier. Binding energies are less sure in proportion. The denser mesh moved 7 of them by 0.03 eV on average (9% of their size, and 0.06 eV at most), and the larger cells moved 10 by 0.04 eV (10%, and 0.14 eV at most).", "doubts": ["Some of these results are doubtful; see the notes after them."], "host": {"name": "Ru₂Al₃", "structure": "Os₂Al₃ type", "space_group": "I4/mmm (139)", "r²SCAN lattice constants, Å": [3.077, 3.077, 14.287], "r²SCAN bulk modulus, GPa": 194, "supercell": "125 sites, at least 13.01 Å from their images", "formation energy, eV per atom": {"r²SCAN": -0.77, "PBEsol": -0.67, "RPBE": -0.67, "optB86b-vdW": -0.67}, "r²SCAN mean Bader charges, e": {"Ru": -2.96, "Al": 1.98}, "r²SCAN chemical potentials, in eV from the pure elements'": {"Ru-rich": {"Ru": 0.0, "Al": -1.28}, "Al-rich": {"Ru": -1.92, "Al": 0.0}}}, "values": {"migration barrier, eV": {"r²SCAN": 3.3, "PBEsol": 3.14, "RPBE": 2.96, "optB86b-vdW": 3.02}, "vacancy's formation energy, eV": {"against pure Ru": {"r²SCAN": 2.63, "PBEsol": 2.42, "RPBE": 2.33, "optB86b-vdW": 2.38}, "Ru-rich": {"r²SCAN": 2.63, "PBEsol": 2.42, "RPBE": 2.33, "optB86b-vdW": 2.38}, "Al-rich": {"r²SCAN": 0.71, "PBEsol": 0.74, "RPBE": 0.64, "optB86b-vdW": 0.71}}, "activation energy with equilibrium vacancies, eV": {"Ru-rich": {"r²SCAN": 5.74, "PBEsol": 5.37, "RPBE": 5.1, "optB86b-vdW": 5.2}, "Al-rich": {"r²SCAN": 3.83, "PBEsol": 3.69, "RPBE": 3.42, "optB86b-vdW": 3.53}}, "binding energy of the lowest pair, eV": {"r²SCAN": 0.18, "PBEsol": 0.19, "RPBE": 0.18, "optB86b-vdW": 0.2}, "activation energy at a fixed concentration of vacancies, eV": {"r²SCAN": 3.11, "PBEsol": 2.95, "RPBE": 2.77, "optB86b-vdW": 2.82}, "r²SCAN binding energy of a pair 5.3 Å apart, partly with the quicker settings, eV": -0.04, "the path's highest hop that moves the guest": {"in which": "the guest moves 3.17 Å", "its top over the lowest pair, eV": {"r²SCAN": 2.48, "PBEsol": 2.57, "RPBE": 2.3, "optB86b-vdW": 2.44}}, "directions": "That barrier is for travel within the (0 0 1) plane or any equivalent. A vacancy that goes further than 5.5 Å from the guest wasn't tried, and might open more directions at that barrier.", "migration barrier in all three dimensions (an upper bound), eV": {"r²SCAN": 6.16, "PBEsol": 5.94, "RPBE": 5.59, "optB86b-vdW": 5.7}, "agreement": "r²SCAN, PBEsol, RPBE and optB86b-vdW put the migration barrier from 2.96 to 3.30 eV, a spread of 10% of r²SCAN's value."}, "rates": {"about": "Each is log₁₀ of a rate in s⁻¹, as ν exp(−E/kT) with that functional's energy. ν is 4.1 THz, the frequency in a sine-shaped well of the limiting hop's r²SCAN height, length and mass. That leaves out the entropy and the number of equivalent hops, which can add two or more decades, and an error of 0.1 eV is 0.75 decades at 400 °C.", "one pair's passages over the highest saddle": {"100 °C": {"r²SCAN": -31.9, "PBEsol": -29.7, "RPBE": -27.3, "optB86b-vdW": -28.2}, "400 °C": {"r²SCAN": -12.1, "PBEsol": -10.9, "RPBE": -9.5, "optB86b-vdW": -10.0}, "800 °C": {"r²SCAN": -2.9, "PBEsol": -2.1, "RPBE": -1.3, "optB86b-vdW": -1.6}}}, "the lowest form, in r²SCAN": {"form": "The guest is on a site of Ru, 0.16 Å from its centre. Empty site: Ru (3.1 Å from the guest).", "guest's nearest atoms' distances, Å": {"Al": [2.56, 2.56, 2.56, 2.56, 2.64, 2.64, 2.69, 2.69, 3.08], "Ru": [2.72, 3.0, 3.0, 3.02]}, "guest's Bader charge, e": -1.13, "guest's Bader volume, Å³": 18.1, "guest's moment, μB": 2.22, "relaxation volume, Å³": -1.8, "atoms around the guest (x y z from it, Å)": "Al -1.50 -1.51 1.42; Al -1.50 1.52 1.42; Al 1.66 -1.42 1.33; Al 1.66 1.42 1.33; Al -1.57 1.61 -1.38; Al -1.57 -1.61 -1.38; Al 1.61 1.63 -1.42; Al 1.61 -1.63 -1.42; Ru 0.05 0.00 -2.72; Ru 0.07 -3.00 0.16; Ru 0.07 3.00 0.17; Ru -3.01 0.00 0.15; Al 0.09 0.00 3.08"}, "the highest saddle, in r²SCAN": {"on a hop in which": "an atom of Ru moves 3.04 Å", "that atom's nearest atoms' distances, Å": {"Al": [2.32, 2.33, 2.43, 2.43]}, "guest's nearest atoms' distances, Å": {"Al": [2.49, 2.51, 2.55, 2.56, 2.6, 2.65, 2.66, 2.68, 3.06], "Ru": [2.92, 2.96, 2.98, 3.05]}, "guest's moment, μB": 2.0, "relaxation volume, Å³": 2.5, "atoms around the guest (x y z from it, Å)": "Al 1.29 1.45 1.56; Al 1.67 -1.39 1.25; Al -1.54 -1.52 1.34; Al -1.55 1.50 1.37; Al 1.40 1.52 -1.58; Al -1.56 -1.57 -1.45; Al -1.58 1.54 -1.48; Al 1.61 -1.56 -1.47; Ru 0.00 -0.04 -2.92; Ru 0.05 2.96 0.08; Ru 0.06 -2.97 0.10; Ru -3.05 -0.01 0.07; Al -0.02 -0.09 3.06; Ru 3.13 1.48 0.13"}, "path": {"about": "Energies here are r²SCAN's with the quicker settings, over form A, which is the lowest with the final ones. These hops can be repeated without end, and each round advances the guest by 2.18 Å along [1 1 0] on average.", "forms": {"A": {"energy, eV": 0.0, "form": "The guest is on a site of Ru, 0.16 Å from its centre. Empty site: Ru (3.1 Å from the guest)."}, "B": {"energy, eV": 0.2, "form": "The guest is on a site of Ru, 0.16 Å from its centre. Empty site: Ru (4.3 Å from the guest)."}}, "hops": [{"from": "A", "to": "B", "in which": "an atom of Ru moves 3.04 Å", "top, eV": 3.18}, {"from": "B", "to": "A", "in which": "an atom of Ru moves 3.04 Å", "top, eV": 3.18}, {"from": "A", "to": "A", "in which": "the guest moves 3.17 Å", "top, eV": 2.41}]}, "notes_on_the_results": {"doubts": ["A host atom's hop limits the path, and atoms can take wrong sites well under its top. Cycles with two host atoms on wrong sites weren't tried, so the barrier is an upper bound."]}, "run_times": ["r²SCAN relaxation of the perfect supercell, in our DFT code (125 atoms): 48 s on 16 vCPUs (AMD EPYC).", "r²SCAN single points at the full cutoff, on the fine mesh with a search for lower electronic states, and on the coarse mesh, in our DFT code, 10 runs (124 to 125 atoms): 28 to 47 s each on one H100.", "single points in PBEsol, RPBE, optB86b-vdW, in our DFT code, 4 runs (124 to 125 atoms): 11 to 160 s each on one H100.", "relaxations of a reference crystal or molecule in each functional, in our DFT code, 8 runs (1 to 5 atoms): 6 to 80 s each on 8 vCPUs (AMD EPYC, AMD EPYC 9755, Intel Xeon).", "a search for forms and paths with the learned potential PET-MAD-S 1.6, which only proposes structures (124 atoms): 973 s on 8 vCPUs (AMD EPYC).", "a stretch of the search for the lowest path, which is many r²SCAN relaxations and elastic bands, in our DFT code (124 atoms): 416 s on one H100.", "a search for single sites' forms with the learned potential PET-MAD-S 1.6, which only proposes structures, 2 runs (124 to 125 atoms): 85 to 248 s each on 4 vCPUs (Intel Xeon).", "r²SCAN relaxations of one site, in our DFT code, 2 runs (124 to 125 atoms): 99 to 469 s each on 8 vCPUs (AMD EPYC, AMD EPYC 9755)."]}